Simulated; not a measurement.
{"formula": "Bi(AsF6)F2", "space_group": "P2_1/m", "property": "large polarons", "method": {"name": "r²SCAN+rVV10, by Fröhlich's model and Feynman's solution of it, from the band masses, the Born charges and the vibrations at Γ, with the response to a field in r²SCAN", "program": "dft", "known_error": "In our tests on six simple semiconductors and halides, the electrons' coupling lay within 20% of the value that follows from measurements in five (listed by Devreese, arXiv:cond-mat/0004497) and was half of it in CuCl (whose measured phonon we took from memory), and holes, edges of d or f bands and compounds of Pb, Bi or Po weren't tested."}, "notes": ["Spin–orbit coupling is left out. Where an edge is made of the levels of Bi or As, other than s levels, it can change that carrier's mass severalfold, and the other values change with the mass.", "Masses are in electron masses, at the polar phonons' energy from each band edge, and α is the Fröhlich coupling. The model leaves out short-range forces, which can trap a carrier whatever its α.", "Here k is in the reciprocal vectors of the cell that is given.", "The remaining notes are on the crystal's structure and ground state.", "Without spin–orbit coupling, the gap in r²SCAN+rVV10 of a compound of Pb, Bi or Po can be far wider than the real one, as it is in PbTe and Bi₂Te₃.", "With spin–orbit coupling a gap in r²SCAN+rVV10 is usually too narrow, so it needn't be nearer the real one than the gap without."], "caution": "Some of these results are doubtful; see the notes after them.", "structure": {"cell": {"a": 6.551, "b": 6.007, "c": 7.313, "beta": 109.21}, "sites": [["Bi", "2e", 0.0886, 0.25, 0.4008], ["As", "2e", 0.6837, 0.25, 0.8147], ["F", "2e", 0.4809, 0.25, 0.91], ["F", "2e", 0.5051, 0.25, 0.575], ["F", "2e", 0.8786, 0.25, 0.048], ["F", "2e", 0.9002, 0.25, 0.7224], ["F", "4f", 0.1824, 0.5163, 0.626], ["F", "4f", 0.3067, 0.0383, 0.1907]], "relaxed_in": "r²SCAN+rVV10", "starting_structure": "a guess, made by putting other elements into another crystal's structure, and relaxing or resizing it with learned potentials"}, "values": {"electron_frohlich_coupling": null, "electron_polaron_binding_meV": null, "electron_polaron_mass_m_e": null, "hole_frohlich_coupling": null, "hole_polaron_binding_meV": null, "hole_polaron_mass_m_e": null, "mean_longitudinal_polar_phonon_meV": null}, "ground_state": {"method": "r²SCAN+rVV10", "program": "dft", "energy_above_hull_meV_per_atom": 0, "magnetic_order": "none"}, "notes_on_the_results": {"notes": ["A vibration at Γ is imaginary, at 29i cm⁻¹, so the crystal would distort. That vibration's kinetic energy is 73% F and 18% Bi.", "ε∞ is 2.45. What follows is for the undistorted crystal, and leaves out any vibration that stays imaginary with the long wave's own field. By the others, 1/ε∞ − 1/ε₀, as a mean over directions, is 0.285. The longitudinal polar modes that screen most lie between 13 and 89 meV. One mean stands for them only roughly. Of all this, only ε∞ counts as a value.", "Electrons, at the zone-boundary point k = (0, 0, 0.5): the conductivity mass is 0.97, and α uses ⟨√m⟩² = 0.98. Summed over the polar modes, α is 5.54, and with a mean phonon of 40 meV the length √(ħ/2mω) is 9.9 Å. The polaron is bound by 243 meV, and its mass is 5.2. The polaron's binding and mass are unsure, since so strongly coupled a carrier may well trap itself and hop, which a large polaron's model doesn't describe. Another valley at the zone-boundary point k = (0.5, 0, 0), 0.10 eV further from the gap, is left out. None of these numbers for the electrons counts as a value, since the crystal would distort.", "Holes, at Γ: the conductivity mass is 3.9, and α uses ⟨√m⟩² = 4.7. Summed over the polar modes, α is 12.09, and with a mean phonon of 40 meV the length √(ħ/2mω) is 4.5 Å. The polaron is bound by 730 meV, and its mass is 2400. With the band's anisotropy, the coupling is taken to add to the polaron's mass as α = 14.16 would in a round band. By direction and band, the masses run from about 2.7 to 19 or more, so one mass stands for them only roughly. The polaron's binding and mass are unsure, since so strongly coupled a carrier may well trap itself and hop, which a large polaron's model doesn't describe. None of these numbers for the holes counts as a value, since the crystal would distort."]}, "run_times": {"this_property": ["r²SCAN+rVV10 finite-difference Γ-point phonons with their ground state (20 atoms, 36 k-points): 1.7 min on 16 vCPUs (AMD EPYC).", "r²SCAN DFPT permittivity and Born charges with their ground state (20 atoms, 36 k-points, further k-points of its own for the field's response): 14 s on 16 vCPUs (AMD EPYC).", "r²SCAN+rVV10 single point with band energies, 5 runs (20 atoms, 36 k-points): from 6 s (bands at 15 k-points) to 16 s (bands at 105 k-points) on 16 vCPUs (AMD EPYC), summing to 52 s.", "Together these used 44 vCPU-minutes."]}}